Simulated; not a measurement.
{"formula": "Ti9GaAl2", "space_group": "P4/mmm", "property": "orbital make-up of the electronic states", "method": {"name": "r²SCAN, with Löwdin's projections of the states", "program": "our DFT code", "known_error": "In our tests on 61 crystals, our DFT code and VASP agreed within 0.05 eV on a centre and 1 point on a share nine times in ten, but another choice of orbitals often changes a share by 10 to 60% of itself, and typically moves a centre by 0.1 eV, or by 0.3 for an early metal's d and 0.7 for a metal's p."}, "notes": ["Our DFT code projects the states on free atoms' orbitals, made orthogonal by Löwdin's method, and our own script averages over energy, so counts and shares are approximate.", "A shell's centre is the mean energy of the middle 80% of its filled states, over all its element's atoms, and its marks are the means around their 10% and 90% points. Its count includes its share of the bonds, so a formally empty shell has one too.", "Energies are from the Fermi level, and states are counted down to −17 eV. A shell may have gaps between its marks, so its centre is a mean and needn't be a level. Weight in a distant band can pull a mark far out, and the centre too.", "Densities of states are of both spins, and are converged to about 5%, except beside narrow peaks and in dips. Those at the Fermi level are averaged over about 0.1 eV, so beside a steep edge they take in its tail.", "The rest of the states lies in shells that aren't named, such as most elements' outer s, or in no orbital, as between the atoms. Most metals' empty p shells aren't projected on, so their neighbours' counts and shares take in part of that weight."], "caution": "The crystal's structure or ground state is in some doubt; see the notes after the results.", "structure": {"cell": {"a": 4.039, "c": 12.081}, "sites": [["Ti", "1a", 0, 0, 0], ["Ti", "2e", 0, 0.5, 0.5], ["Ti", "2g", 0, 0, 0.3316], ["Ti", "4i", 0, 0.5, 0.1652], ["Ga", "1c", 0.5, 0.5, 0], ["Al", "2h", 0.5, 0.5, 0.3328]], "relaxed_in": "r²SCAN", "starting_structure": "a calculated one from the Alexandria database"}, "values": {"filled_shells": {"Ti 3d": {"electrons_per_atom": 3.0, "centre_eV": -1.28, "lower_mark_eV": -3.2, "upper_mark_eV": -0.3}, "Ga 4s": {"electrons_per_atom": 1.2, "centre_eV": -7.07, "lower_mark_eV": -8.1, "upper_mark_eV": -4.5}, "Ga 4p": {"electrons_per_atom": 2.7, "centre_eV": -2.64, "lower_mark_eV": -4.4, "upper_mark_eV": -1.3}, "Al 3p": {"electrons_per_atom": 2.6, "centre_eV": -2.51, "lower_mark_eV": -4.4, "upper_mark_eV": -1.3}}, "states_at_the_fermi_level_per_eV_per_atom": 0.88, "mean_states_per_eV_per_atom_in_ranges_from_the_fermi_level": {"−1.5 to 0 eV": 0.95, "−0.3 to 0 eV": 0.98, "0 to 0.3 eV": 0.8, "0 to 1.5 eV": 0.94}, "shares_at_the_fermi_level_percent": {"Ti 3d": 85, "Al 3p": 3, "Ga 4p": 2, "the rest": 10}, "states_at_the_fermi_level_per_eV_per_atom_of_its_element": {"Ti 3d": 1.0, "Ga 4s": 0.014, "Ga 4p": 0.18, "Al 3p": 0.16}}, "ground_state": {"method": "r²SCAN", "program": "our DFT code", "energy_above_hull_meV_per_atom": 24, "magnetic_order": "antiferromagnetic", "kind_of_order_is_decided_in_this_method": false}, "notes_on_the_results": {"notes": ["Within 1.5 eV of the Fermi level the density of states, per eV and atom and averaged over about 0.1 eV, is highest (1.78) at +0.55 eV. It stays above half of that from +0.28 to +0.88 eV. Within 1.5 eV of the Fermi level it is lowest (0.24) at +1.15 eV.", "The remaining notes are on the crystal's structure and ground state.", "The magnetic order is undecided, since the lowest states are too close to rank with confidence. DFT often gives a metal weak moments that the real one lacks, so this one's may not be real."]}, "run_times": {"this_property": ["Our DFT code, r²SCAN single point with density of states (12 atoms, 243 k-points, 1,536-point k-mesh for the density of states, spin-polarised): 2.3 min on 16 vCPUs (AMD EPYC)."]}}